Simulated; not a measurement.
{"formula": "CsKTl2I4", "space_group": "P2/m", "property": "refractive index and optical absorption", "method": {"name": "r²SCAN+rVV10 by independent particles, moved to HSE06's gap, without excitons, local fields, phonons or spin–orbit coupling", "program": "dft", "known_error": "In our tests on 54 crystals with direct gaps over 1.2 eV, it missed the refractive index measured below the gap by 3% on average, while Abbe numbers were about a quarter too high, and absorption near the edge was often only half the measured."}, "notes": ["If p, d or f levels of Tl and I form a band edge, spin–orbit coupling mixes them, which can brighten a weak or forbidden transition, though not one that parity forbids, and can shrink the spread between polarisations.", "The onsets share the error of HSE06's gap. In our tests on ten halides of Tl or Pb, HSE06 without spin–orbit coupling missed the measured gap by 0.3 eV on average, either way.", "In our tests on five halides of Tl or Pb, HSE06's gap with the coupling was 0.4 to 1.0 eV narrower than the measured one.", "Coordinates of k are in the reciprocal axes of the conventional cell.", "The remaining notes are on the crystal's structure and ground state.", "Without spin–orbit coupling, the gap in r²SCAN+rVV10 of a halide of Tl or Pb is typically about 10% too narrow.", "With spin–orbit coupling a gap in r²SCAN+rVV10 is usually too narrow, so it needn't be nearer the real one than the gap without."], "caution": "Some of these results are doubtful; see the notes after them.", "structure": {"cell": {"a": 8.786, "b": 5.044, "c": 8.798, "beta": 109.22}, "sites": [["Cs", "1a", 0, 0, 0], ["K", "1f", 0, 0.5, 0.5], ["Tl", "1e", 0.5, 0.5, 0], ["Tl", "1g", 0.5, 0, 0.5], ["I", "2m", 0.2588, 0, 0.7419], ["I", "2n", 0.2676, 0.5, 0.2673]], "relaxed_in": "r²SCAN+rVV10", "starting_structure": "a calculated one from the Alexandria database"}, "values": {"refractive_index_at_long_wavelengths": 1.99, "electronic_permittivity": 3.96, "refractive_index_at_589_nm": 2.08, "refractive_index_at_589_nm_by_polarisation": {"nearly perpendicular to the bc plane": 2.06, "along b": 2.08, "at 3° from c": 2.09}, "birefringence_at_long_wavelengths": 0.021, "birefringence_at_589_nm": 0.028, "abbe_number": 16, "onset_of_direct_absorption_at_1_per_μm_eV": 4.03, "onset_above_band_gap_eV": 0.42, "onset_of_direct_absorption_at_10_per_μm_eV": 4.52, "direct_absorption_at_589_nm_per_μm": 0, "efficiency_of_an_ideal_solar_cell_0.5_μm_thick_by_direct_absorption_percent": 0.2}, "ground_state": {"method": "r²SCAN+rVV10", "program": "dft", "energy_above_hull_meV_per_atom": 40, "magnetic_order": "none"}, "notes_on_the_results": {"notes": ["Every transition is moved up by 0.42 eV, which makes the least direct gap 3.67 eV, as in HSE06. The band gap in HSE06 is 3.61 eV, and without phonons nothing is absorbed between the two.", "The transition across r²SCAN+rVV10's least direct gap, at the zone-boundary point k = (0.5, 0, 0), is weak: its Kane energy 2|p|²/m is 0.48 eV, as a mean over polarisations. The first transition at that point whose mean Kane energy is 1 eV or more lies 0.72 eV higher.", "Direct absorption that is under 1 per μm, but can still matter in a thick piece, begins at the least direct gap of 3.67 eV.", "Some polarisation reaches 1 per μm at 3.81 eV, and at 4.12 eV all of them do, a spread of 0.31 eV. The first polarisation lies nearly perpendicular to the bc plane and the last nearly perpendicular to the ab plane, 83° apart.", "Up to 11 eV, the mean ε₂, smoothed by 0.1 eV, has peaks of 9.1 at 5.5 eV and 3.0 at 8.9 eV.", "Spin–orbit coupling, which is left out, narrows the least direct gap by 0.37 eV, and may move the onsets by as much."]}, "run_times": {"this_property": ["HSE06 single point with band energies (8 atoms, 18 k-points, bands at 7 k-points): 16 s on 16 vCPUs (Intel Xeon).", "r²SCAN+rVV10 single point with independent-particle optics (8 atoms, 54 k-points, 117 bands, k·p interpolation between the k-points): 91 s on 4 vCPUs (Intel Xeon).", "r²SCAN+rVV10 single point with independent-particle optics (8 atoms, 54 k-points, 1 k-point for the optics, 24 empty bands): 43 s on 4 vCPUs (Intel Xeon).", "Together these used 13 vCPU-minutes."]}}